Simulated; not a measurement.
{"formula": "BeGeAs2", "space_group": "I-42d", "property": "doping limits", "method": {"name": "r²SCAN supercells of the charged native defects, at one k-point, corrected for their size, and set against HSE06's band edges", "program": "VASP 6.6.1, with our DFT code for the band edges and the permittivity, and pydefect 0.10.1 for the correction", "known_error": "Where two crystals' limits differed by 0.75 eV or more, the one with the lower value had reached the higher measured carrier density in 26 of 26 p-type pairs, mostly against three oxides, and 36 of 47 n-type ones, and in wide gaps the limits can be too hopeful by 0.7 eV or more."}, "notes": ["The limits are from vacancies of Be, Ge and As; interstitial Be, Ge and As; the antisites As on Be, As on Ge, Be on As, Ge on Be, Be on Ge and Ge on As. Net charges are in brackets, with any spin. With its electrons paired, each is taken at its usual charges, or, if it has none, at growing charges of both signs, up to one that is too great for it, and beyond 4 only as far as its ions' full charges lead. Unpaired electrons are tried where one of those states has a level for them. A listed state needn't be the defect's stable one anywhere in the gap, and at a high charge may include carriers that the host traps beside it. The supercell has 48 atoms, and its images lie 10.1 Å apart. There, at one mean-value k-point, away from Γ, VASP relaxed 63 defect structures with PBEsol, and then, with r²SCAN, each defect's best at each charge that it held. A relaxation stops, often at its first step in the second functional, once it is predicted to gain under 4 meV more in the first or 8 meV in the second, and that gain is counted. One that runs out of steps may have up to 50 meV left. The size correction (after Kumagai and Oba) uses a static permittivity of 12.1 to 12.3 by axis.", "A limit is the Fermi level at which the first of these native defects costs nothing, and says nothing of whether a dopant dissolves or is shallow."], "structure": {"cell": {"a": 5.4, "c": 10.849}, "sites": [["Be", "4a", 0, 0, 0], ["Ge", "4b", 0, 0, 0.5], ["As", "8d", 0.2217, 0.25, 0.125]], "relaxed_in": "r²SCAN", "starting_structure": "a calculated one from the Materials Project"}, "values": {"host_band_gap_eV": 1.3, "p_type_limit_above_valence_band_eV": -0.46, "n_type_limit_below_conduction_band_eV": 0.12, "growth_for_these_limits": "the best for each doping"}, "ground_state": {"method": "r²SCAN", "program": "our DFT code", "energy_above_hull_meV_per_atom": 0, "magnetic_order": "none"}, "notes_on_the_results": {"notes": ["Aligned by the mean electrostatic potential, HSE06's valence-band top lies 0.19 eV below r²SCAN's, and its conduction-band bottom 0.18 eV above r²SCAN's, whose gap is 0.92 eV with the supercell's settings. The chemical potentials are bounded by the crystal's competing phases, calculated in our DFT code with r²SCAN at 0 K. Any lower form of its own formula is ignored.", "p-type limit: −0.46 eV, counted from the valence-band top into the gap, and so inside the band. Only with the Fermi level there would Ge on Be (2+) cost nothing. This is in the growth that favours p-type doping most, with chemical potentials, counted from the elements at 0 K, of −0.10 eV for Be, −0.26 eV for Ge and −0.31 eV for As, in equilibrium with solid BeAs₂ (structure by analogy) and solid Be₃As₂ from our own calculations. The limit depends on how stable solid BeAs₂ and solid Be₃As₂ really are, for which only a predicted structure was used.", "In that growth, with the Fermi level at the valence-band top, the formation energies, in the order in which the donors would pin it, are 0.93 eV for Ge on Be (2+), 0.50 eV for As on Ge (+), 2.42 eV for As on Be (3+), 1.70 eV for interstitial Be (2+), 2.28 eV for As on Be (2+, spin 1/2), 4.46 eV for interstitial As (3+), 3.76 eV for interstitial Ge (2+), 4.07 eV for interstitial As (2+, spin 1/2), 2.27 eV for the As vacancy (+), 2.55 eV for Be on As (+), 2.56 eV for As on Be (+), 3.81 eV for interstitial As (+) and 4.72 eV for interstitial Ge (+, spin 1/2). Where a defect costs more at a greater charge, by these energies it never takes that charge with the Fermi level in the gap. Ge on Be (2+) has 4 As at 2.41 Å, where Be had 4 As at 2.26 Å.", "n-type limit: 0.12 eV, counted from the conduction-band bottom into the gap. With the Fermi level there, Be on Ge (2−) costs nothing. By HSE06's edges that is too near the edge to tell whether n-type doping is hindered. This is in the growth that favours n-type doping most, with chemical potentials, counted from the elements at 0 K, of −0.78 eV for Be, −0.05 eV for Ge and −0.07 eV for As, in equilibrium with solid GeAs₂ from the Materials Project and solid GeAs from the Materials Project.", "In that growth, with the Fermi level at the conduction-band bottom, the formation energies, in the order in which the acceptors would pin it, are −0.24 eV for Be on Ge (2−), 0.26 eV for the Be vacancy (2−), 0.44 eV for Ge on As (−), 2.45 eV for the Ge vacancy (4−), 2.08 eV for the Ge vacancy (3−, spin 1/2), 0.95 eV for Be on Ge (−, spin 1/2), 0.97 eV for the Be vacancy (−, spin 1/2), 2.21 eV for the Ge vacancy (2−, spin 1), 4.03 eV for Be on As (3−), 3.09 eV for Be on As (2−, spin 1/2), 1.90 eV for the As vacancy (−), 2.63 eV for the Ge vacancy (−, spin 3/2), 3.08 eV for Be on As (−) and 3.30 eV for interstitial As (−). Where a defect costs more at a greater charge, by these energies it never takes that charge with the Fermi level in the gap. Be on Ge (2−) has 4 As at 2.27 Å, where Ge had 4 As at 2.43 Å.", "The As vacancy (3+), the As vacancy (2+), interstitial Ge (4+), interstitial Ge (3+), Be on As (3+) and Be on As (2+) are left out, since each doesn't hold that charge here, and takes electrons from the valence band or from distant atoms. The As vacancy (3−), the As vacancy (2−), interstitial As (3−) and interstitial As (2−) are left out, since each doesn't hold that charge here, and gives electrons to the conduction band or to distant atoms. Whether a defect holds a charge was tested only in PBEsol or r²SCAN, so a state that is left out might be held with the Fermi level between r²SCAN's band edge and HSE06's. Both limits lie beyond r²SCAN's own band edges, so such a state could pin the Fermi level sooner. A hole or an electron in a wide orbital that is made of a band's own states is taken to move with that band's edge from r²SCAN to HSE06. The formation energies above include that change, which is 0.18 eV for interstitial Ge (+, spin 1/2), 0.36 eV for Be on As (3−) and 0.19 eV for Be on Ge (−, spin 1/2).", "The remaining notes are on the crystal's structure and ground state.", "At its size, the gap in r²SCAN is typically 20 to 40% too narrow, by our tests, and can be under half the real one."]}, "run_times": {"this_property": ["Our DFT code, r²SCAN single point (8 atoms, 75 k-points): 8 s on 4 vCPUs (AMD EPYC).", "Our DFT code, HSE06 single point with band energies (8 atoms, 5×5×5 k-mesh, bands at 4 k-points): 63 s on 16 vCPUs (AMD EPYC).", "Our DFT code, r²SCAN single point with band energies (8 atoms, 147 k-points, bands at 4 k-points): 8 s on 4 vCPUs (AMD EPYC).", "Our DFT code, r²SCAN DFPT Γ-point phonons, permittivity and Born charges with their ground state (8 atoms, 147 k-points, 8×8×8 k-mesh for the density and further k-points of its own for the field's response): 3.5 min on 4 vCPUs (Intel Xeon 6975P-C).", "pydefect, finite-size charge corrections, 94 runs: 1 to 4 s each on 4 vCPUs, summing to 3.3 min.", "Its runs, timed or not, include those on the perfect crystal, and any on an element, but not those behind its hull of competing phases."]}}